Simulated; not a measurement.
{"material": "amorphous SiO₂/largely crystalline HfO₂ with an oxide layer of 75% Zr and 25% La", "family": "dipole layers between amorphous silica and largely crystalline hafnia", "design": {"dopant": "La", "codopant": "Zr", "share": 75}, "added_cations_1e14_per_cm2": {"La": 1.81, "Zr": 5.44}, "method": "Learned potentials made this structure. NEP89 quenched the two films, and PET-MAD relaxed them, and then, with every mass set to 25 u, melted the middle of the stack at 5000 K, held it at 3200 K for 4.5 ps, cooled it to 1400 K in 9 ps and then to 100 K, and relaxed it. r²SCAN at 500 eV (PAW, Γ point, dipole correction) then relaxed it for up to 12 steps, towards 0.12 eV/Å. Atoms tagged 0 stayed where the potentials put them, and those tagged 2 moved as one body. The undoped stacks' and crystalline oxides' values were calculated beforehand in the DFT code, with the same PAW files. A threshold shift is the vacuum step of a blank, which is the same stack with a layer of HfO₂, less this stack's.", "check_against_measurements": "This method missed its check: for six elements, differences between mean shifts were 0.32 V off, where 0.25 was allowed and predicting no change gives 0.44. That supports a large change's direction, and not its size. The other quantities are unchecked. No measured shift was compared for Zr.", "limits": "There is no silicon channel, gate metal or fixed charge, and the layer was put at the interface by hand. The potentials have no explicit long-range electrostatics. PET-MAD's energies favour large dipoles more than r²SCAN's do, so it probably exaggerates differences between layers. The slab's free faces can set its gap. The melt's height is fixed by an assumed volume for each oxide, which the added thickness mostly repeats.", "note": "This is one small glass. Its step scatters from glass to glass by 0.6 to 1.2 V, depending on the layer, so only the mean of many is a prediction. A state's shares are as the DFT code divides it among the atoms, and another division would give other shares.", "zero_of_the_shifts": "The blank only adds HfO₂ to HfO₂, which should shift nothing, yet its vacuum step lies 0.26 ± 0.05 V from that of the stack with no layer, for an unknown cause. So the zero of these shifts is unsure by about that much, and those from the blank were mostly more negative than the measured ones. This layer's mean shift is negative from the blank and positive from the stack with no layer, so the calculation doesn't show which way it moves a threshold.", "threshold_shift_of_all_cells_V": {"mean": -0.254, "standard_error": 0.067, "cells": 128, "mean_from_the_stack_with_no_layer": 0.01}, "r2SCAN": {"vacuum_step_hafnia_less_silica_eV": -1.883, "slab_gap_eV": 3.956, "highest_filled_state_shares": {"Si": 0.0, "O": 0.95, "Hf": 0.02, "Zr": 0.02, "La": 0.0}, "lowest_empty_state_shares": {"Si": 0.0, "O": 0.4, "Hf": 0.57, "Zr": 0.03, "La": 0.0}, "threshold_shift_V": -0.034, "largest_force_left_eV_per_angstrom": 0.111, "dopants": {"La": {"effective_coordination_number": 4.83, "oxygen_bond_angstrom": 2.398, "share_of_its_oxygens_on_Si": 0.4, "share_of_its_oxygens_on_Hf": 0.5}, "Zr": {"effective_coordination_number": 4.8, "oxygen_bond_angstrom": 2.04, "share_of_its_oxygens_on_Si": 0.17, "share_of_its_oxygens_on_Hf": 0.67}}, "Si_O_Si_bridges": 45, "oxygens_on_one_Si": 6, "O_O_bonds": 0}, "structure_from_the_learned_potentials": {"cell_angstrom": [10.5, 10.5, 29.0], "elements": "Si Si O O Si O Si O O O O O Si O O O Si O O O O Si O O Si O O O O O Si O O O O O O Si O O Si O O O Si O O O O O O Si O Si O O O Si O Si Si O Si Si Si Si Si O Si O Si O O O O Hf O Hf O O Hf O O Hf Hf Hf O Hf Hf O Hf O O O O O O O O Hf Hf O O O Hf Hf O Hf O O O O O Hf O O Hf Hf O O O Hf O O O O O Hf O O O Hf Hf O O O O Hf Hf Hf O O O O O O Zr O O O O O Zr O Zr O La O O Zr O O La O Zr Zr O", "tags": "11101100101010010100111100111001100011101110011100100000011110100000011022212222111112112111122221212221221222112112221111211121112221221121212111111111111111111111111", "positions_angstrom": [[9.281, 7.22, 11.344], [0.722, 3.63, 11.628], [9.359, 7.804, 9.847], [8.092, 8.083, 7.633], [0.131, 2.551, 8.941], [8.516, 8.04, 12.472], [3.524, 4.917, 7.659], [3.116, 3.634, 6.714], [2.134, 8.499, 10.259], [4.098, 6.416, 5.167], [4.324, 3.765, 11.361], [0.769, 2.7, 5.738], [1.349, 8.535, 11.709], [2.774, 8.664, 6.137], [2.64, 6.227, 7.3], [7.657, 1.438, 9.61], [5.498, 5.743, 5.799], [0.074, 3.675, 10.116], [1.29, 6.825, 5.211], [4.812, 10.078, 5.731], [4.633, 8.898, 10.236], [3.328, 4.897, 10.748], [10.432, 4.072, 12.945], [0.528, 9.956, 11.669], [6.309, 0.128, 5.925], [5.06, 5.32, 7.306], [5.323, 7.708, 12.539], [3.852, 6.399, 10.894], [3.248, 4.545, 9.18], [6.863, 2.955, 7.368], [2.055, 2.389, 6.694], [5.244, 2.212, 9.229], [2.035, 2.424, 17.733], [10.346, 6.828, 7.552], [1.585, 2.335, 8.252], [8.13, 5.674, 8.646], [8.869, 1.935, 12.006], [7.624, 1.297, 11.269], [2.643, 0.45, 10.42], [6.619, 6.899, 5.743], [1.102, 0.774, 10.905], [0.038, 1.109, 9.709], [8.534, 5.78, 11.239], [3.594, 10.123, 8.166], [2.75, 7.057, 5.906], [6.62, 4.195, 10.225], [6.341, 6.849, 10.224], [7.415, 10.256, 11.785], [6.418, 1.572, 5.166], [9.166, 7.465, 5.311], [6.214, 2.051, 11.687], [3.431, 10.082, 6.56], [10.021, 4.987, 5.801], [7.791, 7.989, 6.026], [2.642, 0.963, 6.196], [6.151, 4.342, 5.192], [6.517, 0.387, 7.51], [5.05, 7.499, 10.986], [0.335, 7.218, 11.859], [3.263, 9.612, 9.714], [5.548, 3.033, 10.611], [9.66, 3.036, 7.721], [7.358, 5.587, 10.093], [9.029, 7.041, 8.472], [10.364, 6.546, 5.941], [6.956, 3.012, 5.735], [6.589, 1.735, 8.396], [8.534, 3.008, 5.339], [9.867, 3.431, 6.146], [1.242, 2.083, 11.864], [7.949, 9.44, 13.069], [7.341, 9.453, 5.473], [6.071, 7.411, 23.828], [8.464, 9.16, 21.821], [3.264, 0.41, 23.775], [5.674, 0.191, 18.408], [5.742, 2.161, 22.017], [9.881, 0.407, 22.306], [6.071, 0.411, 23.828], [3.214, 9.162, 21.818], [0.456, 7.482, 18.04], [7.17, 2.268, 14.469], [9.192, 8.701, 17.897], [3.12, 2.206, 19.589], [0.879, 0.664, 17.43], [7.215, 9.16, 23.405], [9.575, 5.632, 17.94], [8.742, 2.136, 19.697], [4.629, 7.411, 22.301], [4.407, 4.009, 20.166], [5.429, 7.487, 18.351], [1.887, 0.638, 19.562], [6.236, 7.443, 16.517], [5.742, 5.66, 22.016], [3.213, 2.162, 21.819], [0.822, 0.407, 23.831], [3.213, 5.664, 21.819], [1.764, 5.759, 18.022], [8.512, 3.912, 23.78], [8.537, 5.538, 19.715], [1.967, 5.658, 23.406], [6.071, 3.912, 23.83], [0.492, 9.159, 22.018], [4.18, 3.75, 15.6], [7.216, 5.66, 23.406], [1.967, 2.158, 23.406], [4.847, 2.13, 18.297], [7.216, 2.16, 23.406], [0.821, 3.909, 23.834], [3.262, 3.91, 23.774], [4.384, 7.263, 20.148], [1.141, 4.404, 16.005], [8.463, 2.162, 21.822], [7.779, 5.935, 16.35], [1.906, 3.919, 19.746], [3.263, 7.411, 23.777], [9.879, 7.408, 22.306], [4.63, 3.912, 22.302], [4.182, 9.154, 18.175], [9.416, 7.398, 20.12], [9.794, 3.982, 20.145], [2.948, 5.737, 19.733], [0.491, 5.658, 22.019], [1.801, 0.124, 15.779], [6.427, 5.713, 14.664], [6.919, 6.021, 18.612], [0.491, 2.159, 22.021], [2.796, 9.325, 19.682], [9.705, 0.363, 20.189], [9.931, 2.329, 18.097], [0.823, 7.408, 23.831], [1.968, 9.157, 23.405], [9.879, 3.908, 22.307], [1.781, 7.474, 19.776], [8.512, 7.411, 23.781], [8.513, 0.409, 23.779], [9.681, 0.418, 16.399], [8.476, 9.302, 19.67], [4.631, 0.412, 22.303], [0.667, 3.941, 18.056], [5.742, 9.161, 22.015], [6.586, 8.829, 19.251], [8.463, 5.662, 21.821], [6.735, 4.05, 16.804], [9.03, 10.19, 14.02], [6.763, 10.322, 16.837], [5.711, 3.989, 18.531], [3.475, 6.635, 15.026], [2.117, 8.515, 13.126], [1.951, 4.706, 11.536], [6.936, 9.012, 14.275], [1.331, 9.288, 18.134], [8.353, 9.475, 15.966], [1.106, 7.514, 16.123], [2.374, 8.849, 15.101], [7.338, 0.738, 19.387], [10.47, 5.926, 14.41], [8.872, 7.401, 15.575], [4.359, 0.372, 20.169], [5.388, 7.628, 14.524], [7.332, 3.686, 19.633], [8.846, 4.66, 15.232], [9.373, 2.167, 14.209], [4.261, 9.124, 15.186], [3.006, 5.184, 16.224], [6.074, 3.744, 14.938], [4.296, 5.601, 18.018]]}, "structure_after_r2SCAN": {"cell_angstrom": [10.5, 10.5, 29.0], "elements": "Si Si O O Si O Si O O O O O Si O O O Si O O O O Si O O Si O O O O O Si O O O O O O Si O O Si O O O Si O O O O O O Si O Si O O O Si O Si Si O Si Si Si Si Si O Si O Si O O O O Hf O Hf O O Hf O O Hf Hf Hf O Hf Hf O Hf O O O O O O O O Hf Hf O O O Hf Hf O Hf O O O O O Hf O O Hf Hf O O O Hf O O O O O Hf O O O Hf Hf O O O O Hf Hf Hf O O O O O O Zr O O O O O Zr O Zr O La O O Zr O O La O Zr Zr O", "tags": "11101100101010010100111100111001100011101110011100100000011110100000011022212222111112112111122221212221221222112112221111211121112221221121212111111111111111111111111", "positions_angstrom": [[9.314, 7.213, 11.318], [0.761, 3.629, 11.594], [9.366, 7.819, 9.834], [8.092, 8.083, 7.633], [0.133, 2.552, 8.932], [8.618, 8.054, 12.467], [3.524, 4.917, 7.659], [3.116, 3.634, 6.714], [2.147, 8.48, 10.194], [4.098, 6.416, 5.167], [4.378, 3.772, 11.382], [0.769, 2.7, 5.738], [1.379, 8.518, 11.646], [2.774, 8.664, 6.137], [2.64, 6.227, 7.3], [7.69, 1.464, 9.578], [5.498, 5.743, 5.799], [0.105, 3.689, 10.094], [1.29, 6.825, 5.211], [4.812, 10.078, 5.731], [4.643, 8.894, 10.216], [3.382, 4.898, 10.758], [10.474, 4.113, 12.895], [0.542, 9.926, 11.62], [6.309, 0.128, 5.925], [5.06, 5.32, 7.306], [5.447, 7.771, 12.481], [3.881, 6.405, 10.956], [3.29, 4.558, 9.19], [6.863, 2.955, 7.368], [2.055, 2.389, 6.694], [5.25, 2.204, 9.239], [2.237, 2.522, 17.621], [10.346, 6.828, 7.552], [1.585, 2.335, 8.252], [8.13, 5.674, 8.646], [8.916, 2.001, 11.952], [7.685, 1.324, 11.232], [2.655, 0.432, 10.424], [6.619, 6.899, 5.743], [1.109, 0.764, 10.885], [0.042, 1.108, 9.698], [8.536, 5.794, 11.234], [3.594, 10.123, 8.166], [2.75, 7.057, 5.906], [6.66, 4.174, 10.245], [6.335, 6.827, 10.173], [7.548, 10.267, 11.713], [6.418, 1.572, 5.166], [9.166, 7.465, 5.311], [6.254, 2.02, 11.674], [3.431, 10.082, 6.56], [10.021, 4.987, 5.801], [7.791, 7.989, 6.026], [2.642, 0.963, 6.196], [6.151, 4.342, 5.192], [6.517, 0.387, 7.51], [5.083, 7.506, 10.96], [0.384, 7.185, 11.79], [3.275, 9.606, 9.696], [5.581, 3.019, 10.619], [9.66, 3.036, 7.721], [7.366, 5.579, 10.086], [9.029, 7.041, 8.472], [10.364, 6.546, 5.941], [6.956, 3.012, 5.735], [6.589, 1.735, 8.396], [8.534, 3.008, 5.339], [9.867, 3.431, 6.146], [1.255, 2.075, 11.846], [8.099, 9.495, 13.008], [7.341, 9.453, 5.473], [6.287, 7.513, 23.704], [8.679, 9.262, 21.697], [3.48, 0.512, 23.652], [5.878, 0.295, 18.286], [5.958, 2.263, 21.893], [10.096, 0.509, 22.182], [6.286, 0.513, 23.704], [3.43, 9.264, 21.695], [0.647, 7.577, 17.958], [7.265, 2.386, 14.401], [9.372, 8.774, 17.794], [3.336, 2.305, 19.457], [1.076, 0.754, 17.324], [7.431, 9.262, 23.282], [9.76, 5.725, 17.834], [8.958, 2.226, 19.572], [4.845, 7.513, 22.178], [4.628, 4.116, 20.051], [5.634, 7.59, 18.245], [2.111, 0.738, 19.448], [6.442, 7.537, 16.425], [5.958, 5.762, 21.892], [3.429, 2.264, 21.695], [1.038, 0.509, 23.708], [3.429, 5.766, 21.695], [1.946, 5.857, 17.941], [8.728, 4.014, 23.656], [8.741, 5.629, 19.59], [2.183, 5.76, 23.282], [6.287, 4.014, 23.706], [0.708, 9.261, 21.894], [4.274, 3.862, 15.46], [7.432, 5.762, 23.283], [2.182, 2.26, 23.282], [5.064, 2.233, 18.185], [7.432, 2.262, 23.283], [1.037, 4.011, 23.71], [3.478, 4.012, 23.651], [4.588, 7.373, 20.036], [1.32, 4.517, 15.918], [8.679, 2.264, 21.698], [7.96, 6.003, 16.235], [2.13, 4.011, 19.636], [3.479, 7.513, 23.654], [10.095, 7.51, 22.183], [4.846, 4.014, 22.178], [4.382, 9.25, 18.046], [9.634, 7.495, 20.004], [10.011, 4.077, 20.028], [3.156, 5.834, 19.621], [0.707, 5.761, 21.896], [1.987, 0.2, 15.69], [6.613, 5.812, 14.532], [7.095, 6.108, 18.539], [0.706, 2.261, 21.898], [3.01, 9.414, 19.562], [9.922, 0.459, 20.064], [10.129, 2.428, 17.966], [1.039, 7.51, 23.707], [2.184, 9.259, 23.282], [10.095, 4.01, 22.183], [1.992, 7.573, 19.681], [8.728, 7.513, 23.657], [8.728, 0.511, 23.655], [9.866, 0.489, 16.318], [8.672, 9.405, 19.552], [4.846, 0.514, 22.18], [0.869, 4.034, 17.95], [5.957, 9.263, 21.892], [6.782, 8.933, 19.149], [8.679, 5.765, 21.698], [6.823, 4.184, 16.645], [9.199, 10.251, 13.932], [6.962, 10.42, 16.731], [5.92, 4.104, 18.416], [3.647, 6.757, 14.936], [2.167, 8.493, 13.052], [2.002, 4.689, 11.532], [7.091, 9.112, 14.228], [1.514, 9.383, 18.05], [8.539, 9.539, 15.873], [1.29, 7.593, 16.044], [2.546, 8.928, 14.996], [7.559, 0.832, 19.258], [10.65, 6.028, 14.308], [9.056, 7.471, 15.468], [4.574, 0.468, 20.052], [5.564, 7.726, 14.451], [7.567, 3.772, 19.47], [9.046, 4.735, 15.18], [9.468, 2.254, 14.153], [4.424, 9.232, 15.066], [3.17, 5.313, 16.138], [6.145, 3.86, 14.768], [4.482, 5.71, 17.902]]}, "run_times": ["melt and quench of 2 cells with the learned potential PET-MAD, 64 runs (167 atoms): 2,457 to 5,868 s each on 4 vCPUs (AMD EPYC, Intel Xeon).", "r²SCAN relaxation, 128 runs (167 atoms): 83 to 925 s each on 16 vCPUs (AMD EPYC, Intel Xeon).", "HSE06 single point, 4 runs (167 atoms): 431 to 597 s each on 16 vCPUs (AMD EPYC)."]}